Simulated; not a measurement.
{"formula": "Sc3CuGa2", "space_group": "P-3m1", "property": "orbital make-up of the electronic states", "method": {"name": "r²SCAN, with Löwdin's projections of the states", "program": "our DFT code", "known_error": "In our tests on 61 crystals, our DFT code and VASP agreed within 0.05 eV on a centre and 1 point on a share nine times in ten, but another choice of orbitals often changes a share by 10 to 60% of itself, and typically moves a centre by 0.1 eV, or by 0.3 for an early metal's d and 0.7 for a metal's p."}, "notes": ["Our DFT code projects the states on free atoms' orbitals, made orthogonal by Löwdin's method, and our own script averages over energy, so counts and shares are approximate.", "A shell's centre is the mean energy of the middle 80% of its filled states, over all its element's atoms, and its marks are the means around their 10% and 90% points. Its count includes its share of the bonds, so a formally empty shell has one too.", "Energies are from the Fermi level, and states are counted down to −12 eV, or −17 for Sc 3d, Ga 4s and Ga 4p. A shell may have gaps between its marks, so its centre is a mean and needn't be a level. Weight in a distant band can pull a mark far out, and the centre too.", "Densities of states are of both spins, and are converged to about 5%, except beside narrow peaks and in dips. Those at the Fermi level are averaged over about 0.1 eV, so beside a steep edge they take in its tail.", "The rest of the states lies in shells that aren't named, such as most elements' outer s, or in no orbital, as between the atoms. Most metals' empty p shells aren't projected on, so their neighbours' counts and shares take in part of that weight.", "The d shell of Sc is wide enough to take in part of the neighbours' states, so its weight in the filled states and at the Fermi level can be too high."], "structure": {"cell": {"a": 4.679, "c": 11.483}, "sites": [["Sc", "2c", 0, 0, 0.2465], ["Sc", "2d", "1/3", "2/3", 0.0811], ["Sc", "2d", "1/3", "2/3", 0.5849], ["Cu", "2d", "1/3", "2/3", 0.8262], ["Ga", "1a", 0, 0, 0], ["Ga", "1b", 0, 0, 0.5], ["Ga", "2d", "1/3", "2/3", 0.3256]], "relaxed_in": "r²SCAN", "starting_structure": "a calculated one from the Alexandria database"}, "values": {"filled_shells": {"Sc 3d": {"electrons_per_atom": 1.9, "centre_eV": -1.91, "lower_mark_eV": -5.2, "upper_mark_eV": -0.3}, "Cu 3d": {"electrons_per_atom": 9.7, "centre_eV": -3.21, "lower_mark_eV": -3.5, "upper_mark_eV": -2.5}, "Ga 4s": {"electrons_per_atom": 1.2, "centre_eV": -6.69, "lower_mark_eV": -8.1, "upper_mark_eV": -3.5}, "Ga 4p": {"electrons_per_atom": 2.7, "centre_eV": -2.4, "lower_mark_eV": -5.2, "upper_mark_eV": -0.7}}, "states_at_the_fermi_level_per_eV_per_atom": 0.56, "mean_states_per_eV_per_atom_in_ranges_from_the_fermi_level": {"−1.5 to 0 eV": 0.55, "−0.3 to 0 eV": 0.51, "0 to 0.3 eV": 0.66, "0 to 1.5 eV": 0.9}, "shares_at_the_fermi_level_percent": {"Sc 3d": 75, "Ga 4p": 12, "Cu 3d": 5, "Ga 4s": 1, "the rest": 7}, "states_at_the_fermi_level_per_eV_per_atom_of_its_element": {"Sc 3d": 0.84, "Cu 3d": 0.16, "Ga 4s": 0.021, "Ga 4p": 0.21}}, "ground_state": {"method": "r²SCAN", "program": "our DFT code", "energy_above_hull_meV_per_atom": 32, "magnetic_order": "none"}, "notes_on_the_results": {"notes": ["Within 1.5 eV of the Fermi level the density of states, per eV and atom and averaged over about 0.1 eV, is highest (1.30) at the upper end of that range. Within 1.5 eV of the Fermi level it is lowest (0.39) at +0.60 eV."]}, "run_times": {"this_property": ["Our DFT code, r²SCAN single point with density of states (12 atoms, 243 k-points, 1,536-point k-mesh for the density of states): 24 s on 16 vCPUs (AMD EPYC)."]}}